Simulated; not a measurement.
{"formula": "Sr2RhCu2", "space_group": "Immm", "property": "Bader charges", "method": {"name": "r²SCAN, with Bader's analysis of the density", "program": "our DFT code", "known_error": "In our tests on over 100 crystals, our DFT code's and VASP's mean charges of an element differed by 0.01 e in the median, and by about 0.3 e at most, in perchlorates, where our DFT code's match a calculation with all the electrons."}, "notes": ["A Bader charge is not an oxidation state: in a salt it's usually smaller, and in an alloy it also counts how the atoms share the space.", "Our own script averages the atoms' charges, and gives any maximum of the density on a bond between two like atoms of a non-metal or metalloid to those atoms.", "Electrons between the atoms, as in an electride, count as an atom's unless the density has a maximum there."], "structure": {"cell": {"a": 4.602, "b": 5.068, "c": 9.459}, "sites": [["Sr", "4i", 0, 0, 0.3123], ["Rh", "2b", 0, 0.5, 0.5], ["Cu", "4g", 0, 0.2422, 0]], "relaxed_in": "r²SCAN", "starting_structure": "a calculated one from the Alexandria database"}, "values": {"mean_charges_e": {"Sr": 1.25, "Rh": -1.33, "Cu": -0.59}, "mean_basin_volumes_Å3": {"Sr": 19.9, "Rh": 29.3, "Cu": 20.5}}, "ground_state": {"method": "r²SCAN", "program": "our DFT code", "energy_above_hull_meV_per_atom": 47, "magnetic_order": "none"}, "run_times": {"this_property": ["Our DFT code, r²SCAN single point with Bader charges (5 atoms, 864 k-points): 25 s on 4 vCPUs (AMD EPYC)."]}}